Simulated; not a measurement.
{"film": "amorphous In–Ga oxide (In:Ga = 3:1)", "defect": "an oxygen vacancy", "method": "Plane-wave PAW DFT in VASP 6.6.1, with the potentials In_d, Ga_d_GW, Zn, O and H, at 450 eV, in a periodic amorphous cell of about 72 metal atoms, made self-consistent at the one k-point (¼, ¼, ¼). Each run begins with a rough one in PBEsol, which in a charged cell gives a BRMIX warning, as it starts from neutral atoms. Every run is a single point at a structure that r²SCAN relaxed in our DFT code, in a cell that a learned potential had quenched. A defect's structure is a minimum from a search about one site. It needn't be the lowest there, nor its charge the stable one. The cell has one defect for about 100 O, and a uniform background cancels any charge. Its O are matched to the perfect film's by the least movement, which also names any vacant site, and a distance from the defect is from the nearest of that site and its H. r²SCAN and LAK are meta-GGAs, and HSE06 is a screened hybrid. A hyperfine coupling, as ESR or ENDOR sees it, is between the cell's one unpaired electron and a nucleus, with the atoms at rest, scalar relativity and no spin–orbit coupling. It has an isotropic (Fermi contact) part and a dipolar one, and its principal values include both. The core's polarisation is included for O, and left out for the metals. The nuclear g-factors are 5.586 for ¹H, −0.758 for ¹⁷O, 1.231 for ¹¹⁵In, 1.344 for ⁶⁹Ga and 0.350 for ⁶⁷Zn, from PySCF's table. An atom's spin is that within its own sphere, so the atoms' spins add up to less than one, and H's small sphere holds only about 37% of a neutral H atom's. The spread is the share of the atoms over which the spin lies, by the participation ratio of their spins' sizes. The pattern's standard deviation is that in field of all the ESR lines together, resolved splittings included, from the couplings of all the cell's In, Ga and H, taken as those isotopes, over all directions, at a g of 2 and in a much greater field. It isn't one line's width, and where one nucleus gives most of it, ESR may see separate lines. In, Ga and Zn count as bonded to O within 2.65, 2.35 and 2.5 Å, and to H within 2.45, 2.2 and 2.25, and H to O within 1.3.", "film's_making": "The film is modelled by 8 cubic, periodic and stoichiometric cells of 180 atoms, with no surface and no hydrogen of their own. A learned potential cooled each from a melt, at 10 K/ps from 1,900 to 700 K, at no pressure. r²SCAN relaxed the cells to zero pressure, though a cube keeps a shear stress of about 1 GPa, and aged them: it put a vacancy (neutral, and +2) or a proton at each O, or a hydride beside each metal atom, relaxed, undid that and relaxed again, and kept any form that was over 0.04 eV lower with no O–O or metal–metal bond. A wider search can still find lower ones. A sputtered or ALD film isn't made so, and its structure may differ.", "known_errors": "Such a form is almost never the stable one, and many sites have none. Of about 2,100, 99% lay over the mean of the two neighbouring charges in HSE06, and a neutral H atom by 1.7 to 3.2 eV. In eight small radicals in r²SCAN, each element's largest principal values were on average within 3% of those of PySCF with all electrons. In another, whose spin lies in a p orbital of O, r²SCAN's isotropic part there was 50% too large, and HSE06's 4%. At a Zn with spin in its d shell, the core's term that is left out can exceed the isotropic coupling. In six defects' cells in r²SCAN, four k-points moved the largest isotropic coupling by at most 3%, though in three the gap closed, so a larger cell, which wasn't tried, might not hold the electron so. LAK's and HSE06's values are at r²SCAN's structure, and would differ at their own. No second code has repeated a film.", "lab_check": "Against the largest principal values at ten nuclei, of interstitial Zn in ZnSe, H in CaF₂, muonium in MgO and the radicals ZnH, GaO and InO, HSE06's median miss was 5%, with eight within 30%, which passes our bars of 15% and three quarters. r²SCAN's was 5%, and LAK's 6%. But the only Ga and In among them, in GaO and InO, were 46 and 68% too small in HSE06, 30 and 44% in r²SCAN, and 10 and 12% in LAK. We found no measured coupling of a vacancy, or in a film.", "series": "Hyperfine couplings: oxygen vacancies in amorphous In–Ga oxide (In:Ga = 3:1)", "cell": {"name": "cell 4, site 122", "atoms_with_no_defect": "In54 Ga18 O108", "side_Å": 13.26, "film's_density_g/cm³": 6.51}, "charge": "+1", "metals_about_the_vacant_site_in_the_perfect_film": "In3Ga", "atoms_within_4_Å_of_the_defect_or_described_below,_by_their_numbers_in_this_cell,_xyz_in_Å": "the vacant site: 0.00 0.00 0.00; Ga 65: 0.54 1.53 -0.48; In 37: 0.87 -0.52 1.62; O 146: -0.47 0.62 -1.79; O 109: -0.56 -1.94 -0.06; In 11: -2.23 -0.69 -0.38; O 126: 1.56 1.99 1.25; O 143: 2.13 1.27 -1.47; O 157: -2.60 1.35 0.16; O 153: 2.77 -0.82 0.74; O 119: -2.39 -0.85 1.92; In 30: 1.05 -0.32 -2.99; O 72: -0.65 0.58 3.17; O 152: 0.06 3.30 -0.57; Ga 69: -2.35 1.13 2.13; O 162: 0.15 -2.36 2.41; In 45: 0.99 -3.08 -1.01; Ga 59: 3.41 0.50 -0.36; O 74: 2.21 -1.71 -2.08; Ga 71: -0.98 -3.41 1.08; O 178: -2.68 -0.97 -2.41; In 18: 2.49 1.90 3.12; In 36: 1.72 4.10 0.67", "about_this_form": ["In r²SCAN this form's highest filled level lies over the conduction edge or within 0.6 eV of it, so in a larger cell the band may take its electrons."], "electrons": "one more than O²⁻, OH⁻, H⁻ and H₂ need", "spin's_spread": {"r²SCAN": 0.061, "LAK": 0.054, "HSE06": 0.049}, "atom_with_the_most_spin_in_its_sphere": {"r²SCAN": "In 37", "LAK": "In 37", "HSE06": "In 37"}, "nuclei,_which_are_any_H_and_the_atoms_with_the_most_spin_or_contact_density": [{"nucleus": "¹¹⁵In of atom 37", "neighbours": "O at 2.11, 2.13, 2.24, 2.43, 2.63 and 2.63 Å; nearest metal Ga at 2.96 Å", "from_the_defect_Å": 1.92, "in_the_perfect_film": "O at 2.13, 2.15, 2.17, 2.17, 2.20 and 2.22 Å; nearest metal In at 3.06 Å", "moved_from_there_Å": 0.76, "spin_in_s,_p_and_d": {"r²SCAN": "0.090 0.056 0.005", "LAK": "0.097 0.065 0.003", "HSE06": "0.109 0.059 0.006"}, "isotropic_coupling_MHz": {"r²SCAN": 2789, "LAK": 2774, "HSE06": 3073}, "principal_values_MHz": {"r²SCAN": [2729, 2732, 2907], "LAK": [2707, 2710, 2907], "HSE06": [3007, 3009, 3204]}}, {"nucleus": "⁶⁹Ga of atom 65", "neighbours": "O at 1.83, 1.89, 1.89 and 2.06 Å; nearest metal In at 2.96 Å", "from_the_defect_Å": 1.69, "in_the_perfect_film": "O at 1.82, 1.83, 1.85 and 1.85 Å; nearest metal Ga at 3.25 Å", "moved_from_there_Å": 0.77, "spin_in_s,_p_and_d": {"r²SCAN": "0.041 0.046 0.010", "LAK": "0.043 0.047 0.010", "HSE06": "0.042 0.047 0.011"}, "isotropic_coupling_MHz": {"r²SCAN": 789, "LAK": 826, "HSE06": 787}, "principal_values_MHz": {"r²SCAN": [756, 758, 852], "LAK": [788, 790, 898], "HSE06": [754, 757, 852]}}, {"nucleus": "¹⁷O of atom 126", "neighbours_(and_how_many_O_each_metal_has)": "Ga at 2.06 Å (4 O), In at 2.09 Å (4 O), In at 2.20 Å (6 O), In at 2.63 Å (6 O)", "from_the_defect_Å": 2.82, "in_the_perfect_film": "In at 2.05 Å (4 O), In at 2.07 Å (5 O), In at 2.13 Å (6 O)", "moved_from_there_Å": 0.5, "spin_in_s,_p_and_d": {"r²SCAN": "0.014 0.064 0.000", "LAK": "0.014 0.068 0.000", "HSE06": "0.015 0.062 0.000"}, "isotropic_coupling_MHz": {"r²SCAN": -125, "LAK": -128, "HSE06": -133}, "principal_values_MHz": {"r²SCAN": [-112, -113, -150], "LAK": [-116, -116, -153], "HSE06": [-120, -120, -159]}}, {"nucleus": "¹⁷O of atom 109", "neighbours_(and_how_many_O_each_metal_has)": "Ga at 1.92 Å (5 O), In at 2.11 Å (6 O), In at 2.14 Å (6 O), In at 2.63 Å (6 O)", "from_the_defect_Å": 2.02, "in_the_perfect_film": "Ga at 1.78 Å (4 O), In at 2.10 Å (5 O), In at 2.11 Å (6 O)", "moved_from_there_Å": 0.69, "spin_in_s,_p_and_d": {"r²SCAN": "0.005 0.037 0.000", "LAK": "0.005 0.039 0.000", "HSE06": "0.005 0.035 0.000"}, "isotropic_coupling_MHz": {"r²SCAN": -45.1, "LAK": -47.6, "HSE06": -47.3}, "principal_values_MHz": {"r²SCAN": [-37.7, -37.8, -59.6], "LAK": [-40.2, -40.5, -62.1], "HSE06": [-40.0, -40.2, -61.7]}}, {"nucleus": "¹¹⁵In of atom 18", "neighbours": "O at 2.01, 2.07, 2.09 and 2.10 Å; nearest metal Ga at 3.23 Å", "from_the_defect_Å": 4.42, "in_the_perfect_film": "O at 1.97, 2.03, 2.05 and 2.10 Å; nearest metal In at 3.06 Å", "moved_from_there_Å": 0.52, "spin_in_s,_p_and_d": {"r²SCAN": "0.006 0.004 0.001", "LAK": "0.006 0.004 0.001", "HSE06": "0.006 0.004 0.001"}, "isotropic_coupling_MHz": {"r²SCAN": 186, "LAK": 157, "HSE06": 180}, "principal_values_MHz": {"r²SCAN": [181, 182, 196], "LAK": [152, 153, 168], "HSE06": [174, 175, 190]}}, {"nucleus": "¹¹⁵In of atom 36", "neighbours": "O at 2.06, 2.06, 2.20, 2.22, 2.37 and 2.58 Å; nearest metal Ga at 3.05 Å", "from_the_defect_Å": 4.5, "in_the_perfect_film": "O at 2.07, 2.09, 2.10, 2.18 and 2.23 Å; nearest metal Ga at 3.27 Å", "moved_from_there_Å": 0.32, "spin_in_s,_p_and_d": {"r²SCAN": "0.006 0.003 0.002", "LAK": "0.005 0.003 0.001", "HSE06": "0.006 0.003 0.002"}, "isotropic_coupling_MHz": {"r²SCAN": 174, "LAK": 150, "HSE06": 162}, "principal_values_MHz": {"r²SCAN": [170, 170, 183], "LAK": [145, 145, 159], "HSE06": [157, 158, 172]}}], "ESR_pattern's_standard_deviation_mT": {"whole": {"r²SCAN": 290.3, "LAK": 288.3, "HSE06": 318.7}, "without_the_nucleus_that_adds_most": {"r²SCAN": 47.8, "LAK": 44.4, "HSE06": 45.3}}, "run_times": ["r²SCAN single point with spin, and hyperfine couplings, in VASP (179 atoms): 2,008 s on 16 vCPUs (AMD EPYC).", "LAK single point with spin, and hyperfine couplings, in VASP (179 atoms): 3,275 s on 16 vCPUs (Intel Xeon).", "HSE06 single point with spin, and hyperfine couplings, in VASP (179 atoms): 3,541 s on 32 vCPUs (AMD EPYC)."]}